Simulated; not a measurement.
{"formula": "Hf3Ni2CuZn3", "space_group": "P-62m", "property": "electric field gradients and quadrupole couplings", "method": {"name": "r²SCAN", "program": "our DFT code", "known_error": "In our tests on 74 crystals, 83 quadrupole couplings of various elements lay typically 10% from the measured ones, and within 25% four times in five, though small ones can be far off."}, "notes": ["The gradients are for atoms at rest. Vzz is the tensor's principal value of largest size. A coupling is the size of eQVzz/h, for the isotope's tabulated quadrupole moment Q (Stone, IAEA, INDC(NDS)-0833, 2021).", "Spin–orbit coupling is left out, which can move the gradients at and beside Hf. In our tests it moved some heavy elements' by next to nothing, and Bi's in Bi₂Se₃ by over half.", "The gradient at Ni is less sure than the known error says. In our repeats of gradients over 0.3 × 10²¹ V/m² that passed our other checks, our DFT code's and VASP's sizes differed by over a quarter at 17 of 48 sites of Ni and 12 of 44 of Ir, against 4% of all others."], "caution": "Some of these results are doubtful; see the notes after them.", "values": {"sites": {"Hf": {"Vzz_1e21_V_per_m2": 12.1, "asymmetry": 0.11, "isotope": "177Hf", "quadrupole_coupling_size_MHz": 986, "highest_NQR_line_MHz": 211}, "Ni": {"Vzz_1e21_V_per_m2": 6.88, "asymmetry": 0.0, "isotope": "61Ni", "quadrupole_coupling_size_MHz": 27.0, "highest_NQR_line_MHz": 13.5}, "Cu": {"Vzz_1e21_V_per_m2": 1.47, "asymmetry": 0.0, "Vzz_axis": "along c", "isotope": "63Cu", "quadrupole_coupling_size_MHz": 7.8, "highest_NQR_line_MHz": 3.9}, "Zn": {"Vzz_1e21_V_per_m2": -2.9, "asymmetry": 0.59, "isotope": "67Zn", "quadrupole_coupling_size_MHz": 8.54, "highest_NQR_line_MHz": 2.42}}}, "structure": {"cell": {"a": 6.865, "c": 3.352}, "sites": [["Hf", "3f", 0.4126, 0, 0], ["Ni", "2d", "1/3", "2/3", 0.5], ["Cu", "1a", 0, 0, 0], ["Zn", "3g", 0.7404, 0, 0.5]], "relaxed_in": "r²SCAN", "starting_structure": "a calculated one from the Open Quantum Materials Database"}, "ground_state": {"method": "r²SCAN", "program": "our DFT code", "energy_above_hull_meV_per_atom": 0, "magnetic_order": "none"}, "notes_on_the_results": {"notes": ["By Löwdin's projections, Cu's d orbitals hold 9.75 electrons, and dxy + dx²−y² − (dxz + dyz)/2 − dz² is −0.03, with z along the axis of Vzz. These counts move charge from anions to cations, so they compare only between sites with like neighbours, and to about 0.03 electron. A positive imbalance makes Vzz more positive, but uneven p orbitals, which aren't counted, often outweigh it.", "At Hf, Ni and Zn, a coarser mesh of k-points may change the gradient by up to a quarter, or by 0.04 × 10²¹ V/m² where it is small."]}, "run_times": {"this_property": ["Our DFT code, r²SCAN single point with electric field gradients (9 atoms, 3,456 k-points): 29 s on 16 vCPUs (AMD EPYC).", "Our DFT code, r²SCAN single point with electric field gradients (9 atoms, 1,900 k-points): 60 s on 4 vCPUs (AMD EPYC).", "Our DFT code, r²SCAN single point (9 atoms, 735 k-points): 51 s on 4 vCPUs (AMD EPYC).", "Together these used 15 vCPU-minutes."]}}